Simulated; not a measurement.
{"formula": "LiBeN2H5F4", "space_group": "Pna2_1", "property": "point defect", "of": {"defect": "S on F's site", "site": ["F", "4a", 0.195, 0.8868, 0.8003]}, "method": {"name": "r²SCAN supercell at one k-point, searched from several starting structures in PBEsol, relaxed in VASP, given its energies by single points in our DFT code, corrected for its size, and set against HSE06's band edges", "program": "VASP 6.6.1 for the supercells' structures, with our DFT code for their energies, our DFT code for the band edges and the permittivity, and pydefect 0.10.1 for the correction", "known_error": "Twenty-four acceptors' levels were 0.26 eV from measured ones on average, and mostly too deep; formation energies were 0.5 eV off for Schottky and Frenkel pairs, nearly all in halides, and a like calculation of neutral oxygen vacancies was 0.8 eV off. All those tests but the oxygen vacancies' had VASP's energies for the supercells, and not our DFT code's. The cells weren't relaxed again in our DFT code, which would usually change the energies only slightly. A capture's relaxation and emission peak are more sensitive to that."}, "notes": ["The remaining notes are on the crystal's structure and ground state.", "The gap in r²SCAN is typically 20 to 30% too narrow, by our tests."], "caution": "Some of these results are doubtful; see the notes after them.", "structure": {"cell": {"a": 9.789, "b": 8.807, "c": 5.046}, "sites": [["Li", "4a", 0.1817, 0.0635, 0], ["Be", "4a", 0.158, 0.8712, 0.4995], ["N", "4a", 0.0222, 0.5868, 0.9861], ["N", "4a", 0.0562, 0.275, 0.4916], ["H", "4a", 0.0099, 0.5397, 0.8009], ["H", "4a", 0.0265, 0.1986, 0.349], ["H", "4a", 0.0463, 0.2265, 0.6766], ["H", "4a", 0.122, 0.6174, 0.0039], ["H", "4a", 0.1575, 0.3009, 0.4593], ["F", "4a", -0.0025, 0.8587, 0.4821], ["F", "4a", 0.195, 0.8868, 0.8003], ["F", "4a", 0.2029, 0.015, 0.3496], ["F", "4a", 0.2215, 0.7274, 0.3803]], "relaxed_in": "r²SCAN", "starting_structure": "a measured one from the Crystallography Open Database"}, "values": {"host_band_gap_eV": 7.53, "stable_charges": [1, -1], "transition_levels": [{"charges": "+1/-1", "above_valence_band_eV": 3.1, "below_conduction_band_eV": 4.43}], "formation_energy_with_fermi_level_at_valence_band_top_eV": {"+1": -0.79, "0": 2.48, "-1": 5.41}, "formation_energy_with_fermi_level_in_mid_gap_eV": 1.65, "growth_for_these_energies": {"chemical_potentials_from_elements_at_0_K_eV": {"S": 0.0, "F": -3.62}, "in_equilibrium_with": ["the phases into which the crystal would decompose, in its place", "elemental S", "solid LiF from the Materials Project", "solid Be(NH₃)₂F₂ from the Materials Project", "solid (NH₄)₂BeF₄ from the Materials Project", "solid NH₄Li₂Be₂F₇ from the Materials Project"]}, "capture_of_a_carrier": {"charge_before": 0, "captures": "electron", "zero_phonon_line_eV": 4.6, "relaxation_energy_eV": 1.4, "mean_phonon_energy_meV": 125, "huang_rhys_factor": null, "classical_barrier_to_nonradiative_capture_eV": 1.82, "emission_peak_if_radiative_eV": 3.2, "emission_width_at_300_K_eV": 0.99}}, "ground_state": {"method": "r²SCAN", "program": "our DFT code", "energy_above_hull_meV_per_atom": 107, "magnetic_order": "none"}, "notes_on_the_results": {"notes": ["Charges from +1 to −1 were calculated, in a supercell of 104 atoms whose images lie 10.1 Å apart. There, at one mean-value k-point, away from Γ, VASP relaxed twelve defect structures with PBEsol, and then, with r²SCAN, the best at each charge that the defect held. A relaxation stops, often at its first step in the second functional, once it is predicted to gain under 4 meV more in the first or 8 meV in the second, and that gain is counted. One that runs out of steps may have up to 50 meV left. The size correction (after Kumagai and Oba) uses a static permittivity of 4.6 to 6.0 by axis. Of three sites it is on the one that is lowest at a charge of −1, by 0.17 and 0.30 eV in PBEsol. Its other charges were started only there, and on another site its levels may differ. Of the four sites that F has, only three were calculated.", "Aligned by the mean electrostatic potential, HSE06's valence-band top lies 0.81 eV below r²SCAN's, and its conduction-band bottom 0.42 eV above r²SCAN's, whose gap is 6.30 eV with the supercell's settings. Unless it is said below, a deep level stays put while those edges move, so its depth changes by that edge's shift.", "The formation energies and levels are from single points in our DFT code with r²SCAN, at the same k-point, on the structures that VASP relaxed: the perfect cell's and the defect's at charges of +1, 0 and −1. The elements' energies are our DFT code's too, as the chemical potentials are. The structures, the spins, the orbitals that decide which states count and the relaxation that follows a capture are VASP's. So are r²SCAN's own gap and band edges above, and the energy by which the perfect crystal traps a carrier, which therefore compares only roughly with the energies here.", "The level (+1/−1) takes more than one electron at once (negative U), and there the charge 0 lies 0.17 eV higher.", "At a charge of −1, it has 2 H at 1.89 to 1.93 Å, 1 Be at 2.01 Å and 1 Li at 2.25 Å, where F had 1 Be at 1.57 Å, 1 H at 1.82 Å and 1 Li at 1.86 Å, and one F atom has moved 0.7 Å away from the defect's site. At a charge of +1, it has 1 N at 1.77 Å and 1 Be at 2.15 Å, where F had 1 Be at 1.57 Å, 1 H at 1.82 Å and 1 Li at 1.86 Å (of which 1 Li is now 2.48 Å away and 1 H is now 2.21 Å away), and lies 0.3 Å off the site, and one N atom has moved 1.2 Å towards the defect's site.", "By these energies the crystal can't form from F₂, H₂ and N₂ at 1000 K and 1 bar (−1.09 eV for F, −0.71 eV for H and −1.03 eV for N), so, of the growths that its competing phases allow, the one that needs the least of those gases is taken, whether or not it is the best. These energies put the crystal 107 meV per atom above its competing phases of other formulas, so it is taken as level with them, which narrows the chemical potentials' range or fixes them.", "At a charge of 0 the defect can capture an electron from the conduction-band bottom, which frees 4.60 eV. The atoms then move, by 3.3 amu^½ Å in mass-weighted distance, and give 1.40 eV to phonons, so the emission peaks at 3.20 eV. Of that relaxation, 0.62 eV is the correction for the cell's size, mostly for the ions' polarisation beyond it. The motion and its forces are only those within the cell. By the forces that set off that motion, the phonons' mean energy is 125 meV, and so the Huang–Rhys factor is 11. That makes the band 0.99 eV wide at half its height in the cold, and 0.99 eV at 300 K. The two states' parabolas cross 1.8 eV up, which is the classical barrier to capture without light. Any error in HSE06's gap passes into these energies. This capture is at the level (0/−1), 2.93 eV above the valence-band top and 4.60 eV below the conduction-band bottom. That isn't among the levels above, since the state at a charge of 0 misses being stable by 0.17 eV where it comes nearest. In that state, with one unpaired electron and 82% of the atoms' spin on one S, it has 1 Be at 2.09 Å, 2 H at 2.15 Å and 1 Li at 2.37 Å, where F had 1 Be at 1.57 Å, 2 H at 1.82 to 2.31 Å and 1 Li at 1.86 Å, and lies 0.3 Å off the site. Stiff modes rule the phonons' mean energy, and far softer ones the atoms' motion, so that Huang–Rhys factor can't be trusted. The electron is taken from its band's edge, though by this method it first traps itself in this crystal, by perhaps 3.39 eV, which would lower the zero-phonon line by as much. In our tests in GaN, this method's emission peaks were 0.15 to 0.9 eV too low.", "With the Fermi level less than 0.79 eV above the valence-band top, or less than 2.12 eV below the conduction-band bottom, its energy is below zero, so it would form until it had pushed the Fermi level back. No growth is in equilibrium with so unstable a crystal. Its own atoms' chemical potentials are on average 0.11 eV higher than those that are used, and one element's may be many times that, which would shift the formation energies, but not the levels. The supercell's shape and volume were held, and the strain around this S reaches its images, so the formation energies may be too high or too low.", "Only the nearest neighbours are listed, so longer bonds may be left out. HSE06 often makes so wide a gap too narrow, by a few tenths of an eV or, in the widest, by over 2 eV, so levels may lie further from one edge or both than is given, and one just inside the true gap may be missed. The edges' error also passes into the formation energies of charged states, and of those with a shallow or localised carrier."]}, "run_times": {"this_property": ["Our DFT code, r²SCAN single point (52 atoms, 24 k-points): 36 s on 4 vCPUs (Intel Xeon).", "Our DFT code, r²SCAN single point (52 atoms, 90 k-points): 9 s on 16 vCPUs (AMD EPYC).", "Our DFT code, HSE06 single point with band energies (52 atoms, 18 k-points, bands at 1 k-point): 1.9 min on 16 vCPUs (AMD EPYC).", "Our DFT code, r²SCAN single point with band energies (52 atoms, 54 k-points, bands at 4 k-points): 16 s on 16 vCPUs (AMD EPYC).", "Our DFT code, r²SCAN DFPT Γ-point phonons, permittivity and Born charges with their ground state (52 atoms, 24 k-points, further k-points of its own for the field's response): 70 s on 16 vCPUs (AMD EPYC).", "pydefect, finite-size charge corrections, 13 runs: 2 to 3 s each on 4 vCPUs (AMD EPYC), summing to 31 s.", "Our DFT code, r²SCAN single point, 4 runs (104 atoms, 1 k-point): from 21 s (charged cell) to 52 s (spin-polarised) on 4 vCPUs (Intel Xeon), summing to 2.3 min.", "Its runs, timed or not, include those on the perfect crystal, and any on an element, but not those behind its hull of competing phases."]}}